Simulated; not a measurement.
{"formula": "Ti4TaCo", "space_group": "Cmmm", "property": "orbital make-up of the electronic states", "method": {"name": "r²SCAN, with Löwdin's projections of the states", "program": "our DFT code", "known_error": "In our tests on 61 crystals, our DFT code and VASP agreed within 0.05 eV on a centre and 1 point on a share nine times in ten, but another choice of orbitals often changes a share by 10 to 60% of itself, and typically moves a centre by 0.1 eV, or by 0.3 for an early metal's d and 0.7 for a metal's p."}, "notes": ["Our DFT code projects the states on free atoms' orbitals, made orthogonal by Löwdin's method, and our own script averages over energy, so counts and shares are approximate.", "A shell's centre is the mean energy of the middle 80% of its filled states, over all its element's atoms, and its marks are the means around their 10% and 90% points. Its count includes its share of the bonds, so a formally empty shell has one too.", "Energies are from the Fermi level, and states are counted down to −12 eV, or −17 for Ti 3d and Ta 5d. A shell may have gaps between its marks, so its centre is a mean and needn't be a level. Weight in a distant band can pull a mark far out, and the centre too.", "Densities of states are of both spins, and are converged to about 5%, except beside narrow peaks and in dips. Those at the Fermi level are averaged over about 0.1 eV, so beside a steep edge they take in its tail.", "The rest of the states lies in shells that aren't named, such as most elements' outer s, or in no orbital, as between the atoms. Most metals' empty p shells aren't projected on, so their neighbours' counts and shares take in part of that weight.", "These states are calculated without spin–orbit coupling, which would split Ta 5d.", "The remaining notes are on the crystal's structure and ground state.", "r²SCAN puts the magnetic metals Cr, Fe and Co too low in energy beside many of their compounds, so one that has been made can seem unstable, most of all where that element is among its competing phases.", "r²SCAN can give a metal moments that are too large, or that the real one lacks, and can choose the wrong order."], "values": {"filled_shells": {"Ti 3d": {"electrons_per_atom": 3.0, "centre_eV": -1.42, "lower_mark_eV": -3.1, "upper_mark_eV": -0.3}, "Ta 5d": {"electrons_per_atom": 4.1, "centre_eV": -2.0, "lower_mark_eV": -3.9, "upper_mark_eV": -0.3}, "Co 3d": {"electrons_per_atom": 7.8, "centre_eV": -2.62, "lower_mark_eV": -3.9, "upper_mark_eV": -1.3}}, "states_at_the_fermi_level_per_eV_per_atom": 1.0, "mean_states_per_eV_per_atom_in_ranges_from_the_fermi_level": {"−1.5 to 0 eV": 1.13, "−0.3 to 0 eV": 1.17, "0 to 0.3 eV": 1.05, "0 to 1.5 eV": 1.24}, "shares_at_the_fermi_level_percent": {"Ti 3d": 67, "Ta 5d": 16, "Co 3d": 5, "the rest": 13}, "states_at_the_fermi_level_per_eV_per_atom_of_its_element": {"Ti 3d": 1.0, "Ta 5d": 0.94, "Co 3d": 0.28}}, "structure": {"cell": {"a": 4.573, "b": 13.939, "c": 3.027}, "sites": [["Ti", "4i", 0, 0.3566, 0], ["Ti", "4j", 0, 0.1801, 0.5], ["Ta", "2a", 0, 0, 0], ["Co", "2c", 0.5, 0, 0.5]], "relaxed_in": "r²SCAN", "starting_structure": "a calculated one from the Alexandria database"}, "ground_state": {"method": "r²SCAN", "program": "our DFT code", "energy_above_hull_meV_per_atom": 94, "magnetic_order": "ferromagnetic"}, "notes_on_the_results": {"notes": ["Within 1.5 eV of the Fermi level the density of states, per eV and atom and averaged over about 0.1 eV, is highest (1.68) at the upper end of that range. Within 1.5 eV of the Fermi level it is lowest (0.97) at +0.05 eV."]}, "run_times": {"this_property": ["Our DFT code, r²SCAN single point with density of states (6 atoms, 768 k-points, 4,950-point k-mesh for the density of states, spin-polarised): 70 s on 16 vCPUs (AMD EPYC)."]}}